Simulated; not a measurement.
{"formula": "TmOsB4", "space_group": "Pbam", "property": "surface energy and work function", "of": {"face": "(0 4 1)", "termination": "2 B, with B at 0.12 Å beneath it as cut"}, "method": {"name": "r²SCAN on a slab", "program": "our DFT code", "known_error": "In our r²SCAN tests, work functions were 0.2 eV too low on average and up to 0.7 (37 faces of 16 crystals), and five elements' mean surface energies within 21% of measurement; compounds' are untested."}, "notes": ["The surface stress is rough: in our test on one face of a metal, it went from 0.8 to 1.9 N/m with the mesh and the thickness.", "The cut breaks 26.0 Tm–B (2.62 to 2.75 Å), 18.6 Os–B (2.24 to 2.40 Å), 7.4 B–B (1.74 to 1.84 Å), 7.4 Tm–Os (2.93 to 3.10 Å), 3.7 Tm–Tm (3.54 Å) and 1.9 Os–Os (2.73 Å) bonds per nm², for the two new faces together.", "The slab is bare and stoichiometric. A learned potential (PET-OMat) chose its cut and starting positions, from which r²SCAN relaxed it. A reconstruction may have been missed, and no other thickness was tried.", "The values leave out spin–orbit coupling.", "The remaining notes are on the crystal's structure and ground state.", "Tm is calculated as trivalent, with its 4f electrons held in the core, so their moment and levels are left out. Its PAW file is pslibrary's, regenerated with an added f projector that was set by agreement with VASP.", "The ground state's values with spin–orbit coupling are our DFT code's without it, plus the changes that VASP finds in r²SCAN, since our DFT code can't add it with our PAW files that hold 4f electrons in the core."], "values": {"surface_energy_J_per_m2": 2.32, "work_function_eV": 4.39, "tensile_surface_stress_averaged_over_directions_N_per_m": 2.9, "outer_atoms_move_out_from_slab_middle_A": {"B": -0.16}}, "structure": {"cell": {"a": 5.911, "b": 11.434, "c": 3.539}, "sites": [["Tm", "4g", 0.1286, 0.1501, 0], ["Os", "4g", 0.142, 0.4061, 0], ["B", "4h", 0.0242, 0.692, 0.5], ["B", "4h", 0.1129, 0.5472, 0.5], ["B", "4h", 0.1357, 0.9703, 0.5], ["B", "4h", 0.2091, 0.814, 0.5]], "relaxed_in": "r²SCAN", "starting_structure": "a calculated one from the Materials Project", "slab": {"atoms": 120, "thickness_A": 11.1, "surface_cell": {"a": 5.91, "b": 18.2, "gamma": 90.0}}}, "ground_state": {"method": "r²SCAN", "program": "our DFT code", "energy_above_hull_meV_per_atom": 0, "magnetic_order_without_4f_moments": "none"}, "run_times": {"this_property": ["The learned potential PET-OMat, first guess at the structure, which DFT may not use (24 atoms): 9 s on 4 vCPUs (AMD EPYC).", "The learned potential PET-OMat, screening and relaxations of candidate slabs, 4 runs: from 62 s (at most 112 atoms, 1 face) to 4.4 min (at most 112 atoms, 12 faces) on 16 vCPUs (AMD EPYC), summing to 10 min.", "Our DFT code, r²SCAN relaxation in a fixed cell, 4 runs (cell with vacuum): from 39 s (24 atoms, 77 k-points, 6 steps) to 3.8 min (120 atoms, 14 k-points, 7 steps) on 16 vCPUs (Intel Xeon), summing to 8.5 min.", "Our DFT code, r²SCAN single point, 7 runs: from 19 s (24 atoms, 960 k-points) to 83 s (120 atoms, 30 k-points, cell with vacuum) on 16 vCPUs, summing to 6.3 min.", "Together these used 6.7 vCPU-hours.", "These runs were for 4 cuts of its faces together."]}}